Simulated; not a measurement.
{"formula": "Rb2NaMn3F12", "space_group": "P-1", "property": "relaxed structure and formation energy", "method": {"name": "r²SCAN+U (U = 1.7 eV on Mn)", "program": "dft", "known_error": "On oxides and halides with a U in our tests, it missed measured formation enthalpies by 0.03 eV per atom and volumes by 1% on average. Its competing phases and elements may have used one too. Put on one zero, their energies agreed within 0.13 meV per atom in nine of ten, but about one magnetic run in fifty ended in another state."}, "notes": ["A learned potential took the relaxation's first steps, and DFT finished it. No distortion of lower symmetry was looked for, except any that an order of spins or orbitals brings, so the crystal may be unstable against one.", "The hull is built from a list of measured and predicted phases of these elements, in the same method. Most of those were relaxed by a learned potential and then loosely by DFT, which in a few left the potential's cell as it was.", "The energies of the metals with a U, and of O₂, F₂ and Cl₂, each have a shift that is fitted to measured formation enthalpies.", "In our tests on fluorides of Cr and Co, the method favoured the metal's higher valence by about 0.2 eV per metal atom, which bears on the energy above the hull.", "A label such as Rb1 counts that element's sites, in the structure's order.", "The formation energy is relative to bcc Rb, bcc Na, Mn's fitted energy and F₂'s fitted energy.", "Our list of phases has no other structure of this formula, so none was compared.", "In our tests on five chlorides and bromides, the gap in r²SCAN with a U was up to 1.5 eV too narrow. We have tested no fluoride, whose gap may be several eV too narrow.", "r²SCAN+U can choose the wrong magnetic order, or give one to a crystal that really has none."], "caution": "Some of these results are doubtful; see the notes after them.", "structure": {"cell": {"a": 7.113, "b": 7.503, "c": 10.136, "alpha": 90.03, "beta": 94.07, "gamma": 90.89}, "sites": [["Rb", "2i", 0.0155, 0.2529, 0.3931], ["Rb", "2i", 0.4721, 0.2699, 0.1389], ["Na", "2i", 0.2108, 0.7697, 0.2544], ["Mn", "1a", 0, 0, 0], ["Mn", "1c", 0, 0.5, 0], ["Mn", "1f", 0.5, 0, 0.5], ["Mn", "1h", 0.5, 0.5, 0.5], ["Mn", "2i", 0.3119, 0.2535, 0.7844], ["F", "2i", 0.0875, 0.7684, 0.0176], ["F", "2i", 0.0887, 0.2201, 0.6871], ["F", "2i", 0.1163, 0.4659, 0.1648], ["F", "2i", 0.1294, 0.0531, 0.1594], ["F", "2i", 0.2253, 0.4459, 0.9227], ["F", "2i", 0.2536, 0.0691, 0.902], ["F", "2i", 0.2494, 0.9504, 0.4608], ["F", "2i", 0.2713, 0.5723, 0.4274], ["F", "2i", 0.3663, 0.4491, 0.6758], ["F", "2i", 0.4554, 0.0595, 0.6748], ["F", "2i", 0.4434, 0.2675, 0.4338], ["F", "2i", 0.4569, 0.7134, 0.1282]], "relaxed_in": "r²SCAN+U (U = 1.7 eV on Mn)", "before_relaxation": {"source": "a calculated one from the Materials Project", "space_group": "P-1", "cell": {"a": 7.08, "b": 7.481, "c": 10.1, "alpha": 90.02, "beta": 94.16, "gamma": 90.56}, "sites": [["Rb", "2i", 0.0125, 0.2522, 0.3922], ["Rb", "2i", 0.4743, 0.2622, 0.1405], ["Na", "2i", 0.2071, 0.7639, 0.2542], ["Mn", "1a", 0, 0, 0], ["Mn", "1c", 0, 0.5, 0], ["Mn", "1f", 0.5, 0, 0.5], ["Mn", "1h", 0.5, 0.5, 0.5], ["Mn", "2i", 0.3142, 0.2525, 0.7853], ["F", "2i", 0.0846, 0.7653, 0.014], ["F", "2i", 0.0901, 0.2287, 0.6856], ["F", "2i", 0.1202, 0.4664, 0.165], ["F", "2i", 0.1321, 0.048, 0.1607], ["F", "2i", 0.2256, 0.4449, 0.9209], ["F", "2i", 0.249, 0.0676, 0.9013], ["F", "2i", 0.25, 0.9481, 0.4536], ["F", "2i", 0.2656, 0.5699, 0.4319], ["F", "2i", 0.3791, 0.4476, 0.6787], ["F", "2i", 0.4434, 0.0546, 0.674], ["F", "2i", 0.4442, 0.2661, 0.4357], ["F", "2i", 0.4533, 0.725, 0.1252]]}}, "values": {"formation_energy_eV_per_atom": -2.956, "energy_above_hull_meV_per_atom": 0, "band_gap_eV": 1.92, "gap_is_direct": false, "least_direct_gap_eV": 1.95, "density_g_per_cm3": 3.61, "volume_Å3_per_atom": 14.99, "magnetic_order": "ferromagnetic", "kind_of_order_is_decided_in_this_method": false, "net_moment_μB_per_formula_unit": 12.0, "dimensions_of_bonding": 3, "is_polar": false, "nearest_neighbours_Å": {"Mn–F": 1.82, "Na–F": 2.25, "Rb–F": 2.79}, "neighbours": {"Rb1": "9 F (8 at 2.89 to 3.13 and 1 at 3.58 Å) [1 more F at 3.69 Å]", "Rb2": "11 F at 2.79 to 3.33 Å [1 more F at 3.63 Å]", "Na": "8 F at 2.25 to 2.73 Å", "Mn1, Mn3 and Mn5": "6 F (4 at 1.82 to 1.89 and 2 at 2.14 to 2.18 Å) [MnF₆ octahedron, uneven bonds, angles 84 to 99°]", "Mn2 and Mn4": "6 F at 1.83 to 2.11 Å [MnF₆ octahedron, uneven bonds]", "F1": "2 Mn at 1.86 and 2.10 Å (142° apart) and 1 Na at 2.50 Å", "F2": "1 Mn at 1.82 Å, 1 Na at 2.25 Å and 1 Rb at 3.00 Å", "F3, F4, F7 and F8": "1 Mn at 1.83 to 1.84 Å, 1 Na at 2.32 to 2.52 Å and 2 Rb at 2.89 to 3.13 Å", "F5, F6 and F11": "2 Mn (1 at 1.88 to 1.90 and 1 at 2.14 to 2.18 Å) (133 to 136° apart) and 2 Rb at 3.01 to 3.27 Å", "F9": "2 Mn at 1.89 and 2.11 Å (139° apart) and 2 Rb at 2.98 and 3.58 Å", "F10": "2 Mn at 1.88 and 2.15 Å (141° apart), 1 Na at 2.73 Å and 1 Rb at 3.14 Å", "F12": "1 Mn at 1.83 Å, 1 Na at 2.28 Å and 2 Rb at 2.79 and 3.33 Å"}, "shortest_distances_of_other_pairs_Å": {"Na–Mn": 3.38, "Rb–Mn": 3.69, "Mn–Mn": 3.72}, "lowest_mixture_of_other_formulas": [{"formula": "RbMnF4", "space_group": "P2_1/c", "share_of_atoms": 0.667, "formation_energy_eV_per_atom": -2.968, "structure_is_from": "the Materials Project"}, {"formula": "NaMnF4", "space_group": "P2_1/c", "share_of_atoms": 0.333, "formation_energy_eV_per_atom": -2.92, "structure_is_from": "the Materials Project"}], "energy_above_that_mixture_meV_per_atom": -4}, "notes_on_the_results": {"notes": ["Through its 8 F, Na shares edges with 4 Mn, and corners with 2 Mn. Through their 6 F, Mn1 to Mn3 each share edges with 2 Na, and corners with 4 Mn (Mn–F–Mn 133 to 142°). Through its 6 F, Mn4 shares corners with 2 Na and 4 Mn (Mn–F–Mn 136 to 139°). Through its 6 F, Mn5 shares an edge with 1 Na, and corners with 1 Na and 4 Mn (Mn–F–Mn 133 to 141°). That count leaves out Rb.", "The relaxed crystal is itself among the listed phases, one from the Materials Project, and the Materials Project or the COD lists a sample in its space group.", "The magnetic order is undecided, since the lowest states are too close to rank with confidence.", "Occupations of the d shells' natural orbitals, out of 1 for each spin, with U = 1.7 eV on Mn: Mn1, majority 1.00 × 2, 0.99, 0.98, 0.38 and minority 0.21, 0.11, 0.09, 0.07, 0.05; Mn2, majority 1.00 × 2, 0.99, 0.97, 0.37 and minority 0.22, 0.11, 0.09, 0.07, 0.05; Mn3, majority 1.00 × 2, 0.99, 0.98, 0.38 and minority 0.22, 0.11, 0.09, 0.07, 0.05; Mn4, majority 1.00, 0.99 × 2, 0.98, 0.37 and minority 0.21, 0.12, 0.09, 0.07, 0.05. Other sites are left out.", "The electrons with a U may settle in several states, and this is the lowest that a search found in this cell.", "The band gap is indirect, from Γ to the zone-boundary point k = (0, 0, 0.5). Both edges of the gap belong to the majority spin. The least direct gap within one spin lies at Γ. Here k is in the reciprocal axes of the conventional cell."]}, "run_times": {"relaxation_and_ground_state": ["The learned potential PET-OMat, first guess at the structure, which DFT may not use (36 atoms): 12 s on 4 vCPUs (AMD EPYC).", "r²SCAN+U single point, 52 runs (spin-polarised): from 11 s (36 atoms, 12 k-points, light settings) to 2.2 min (72 atoms, 36 k-points) on 16 vCPUs (AMD EPYC), summing to 24 min.", "r²SCAN+U search for the lowest filling of the orbitals, 2 runs (36 atoms, 4 k-points, spin-polarised, light settings): 30 to 52 s each on 4 vCPUs (AMD EPYC).", "r²SCAN+U relaxation (36 atoms, 24 k-points, spin-polarised, 8 steps): 55 s on 16 vCPUs (AMD EPYC).", "r²SCAN+U single point with band energies, 2 runs (36 atoms, 72 k-points, spin-polarised): 49 s (bands at 23 k-points) and 89 s (bands at 74 k-points) on 16 vCPUs (AMD EPYC).", "Together these used 7.3 vCPU-hours."]}}